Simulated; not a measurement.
{"formula": "Cd2SeS", "space_group": "P-4m2", "property": "point defect", "of": {"defect": "Li on Cd's site"}, "method": {"name": "HSE06 supercell at one k-point, with the atoms held where r²SCAN+rVV10 left them after a search in PBEsol, and corrected for its size", "program": "VASP 6.6.1, with our DFT code for the band gap and the permittivities, and pydefect 0.10.1 for the correction"}, "notes": ["Charges from +1 to −1 were calculated, in a supercell of 48 atoms whose images lie 11.2 Å apart. There, at one mean-value k-point, away from Γ, VASP relaxed ten defect structures with PBEsol, and then, with r²SCAN+rVV10, the best at each charge that the defect held. A relaxation stops, often at its first step in the second functional, once it is predicted to gain under 4 meV more in the first or 8 meV in the second, and that gain is counted. One that runs out of steps may have up to 50 meV left. The size correction (after Kumagai and Oba) uses a static permittivity of 9.4.", "This Li has no valence electron left to give once the defect's charge is −1, so at +1 the further holes are on the host's atoms. Only the nearest neighbours are listed, so longer bonds may be left out.", "The remaining notes are on the crystal's structure and ground state.", "The gap in r²SCAN+rVV10 is typically 20 to 30% too narrow, by our tests."], "caution": "Some of these results are doubtful; see the notes after them.", "values": {"host_band_gap_eV": 1.76, "stable_charges": [1, -1], "further_charges_may_be_stable": true, "transition_levels": [{"charges": "+1/-1", "above_valence_band_eV": 0.22, "below_conduction_band_eV": 1.54}]}, "structure": {"cell": {"a": 4.226, "c": 5.973}, "sites": [["Cd", "2g", 0, 0.5, 0.2621], ["Se", "1a", 0, 0, 0], ["S", "1c", 0.5, 0.5, 0.5]], "relaxed_in": "r²SCAN+rVV10", "starting_structure": "a calculated one from the Open Quantum Materials Database"}, "ground_state": {"method": "r²SCAN+rVV10", "program": "our DFT code", "energy_above_hull_meV_per_atom": 7, "magnetic_order": "none"}, "notes_on_the_results": {"notes": ["VASP then ran HSE06 on three of the defect's structures and on the perfect cell, with the atoms held. Those are the states that were stable in r²SCAN or might become so, and the hybrid hasn't tested any other charge. The valence-band top is the perfect cell's highest level, moved by r²SCAN's step from its k-point to the true top, and the gap of 1.8 eV is HSE06's by our DFT code.", "As the Fermi level rises through the gap, the defect's charge goes from +1 to −1. (+1/−1) lies 0.22 eV above the valence-band top and 1.54 eV below the conduction-band bottom. It takes more than one electron at once (negative U), and there the charge 0 lies 0.13 eV higher by a hydrogen-like estimate.", "Counting from the valence-band top, the study from r²SCAN+rVV10's energies, in the same gap, has (0/−1) shallow, about 0.089 eV from the valence-band top by a hydrogen-like model.", "At a charge of −1, it has 2 S at 2.45 Å and 2 Se at 2.53 Å, where Cd had 2 S at 2.55 Å and 2 Se at 2.63 Å. At a charge of +1, it has 2 S at 2.38 to 2.42 Å and 2 Se at 2.41 Å, where Cd had 2 S at 2.55 Å and 2 Se at 2.63 Å, and lies 0.4 Å off the site, and 2 S atoms have moved 1.1 Å off their sites, and two S have formed a bond of 2.11 Å.", "In HSE06 some of the charge is in a band at a charge of 0, so that state is left out.", "These further numbers aren't settled. A state at a charge of 0 isn't counted, since some of the charge is in a band. If it is counted, then by HSE06's own states, at +1, 0 and −1, (+1/0) lies 0.21 eV above the valence-band top, and (0/−1) lies 0.24 eV above the valence-band top. The energy of so spread a hole depends on the cell. At its one k-point, the perfect crystal's highest filled level lies 0.08 eV below the valence-band top, and the hole gains up to 0.10 eV by exchange with itself.", "A charge of 0 came out stable in r²SCAN, and here its energy is only an estimate, so the level that skips it may be false."], "on_the_method": {"known_error": "Only two deep acceptors' levels were checked, which were 0.06 and 0.13 eV deeper than measured."}}, "run_times": {"this_property": ["Our DFT code, r²SCAN single point, 2 runs (4 atoms): 4 s (96 k-points) and 8 s (392 k-points) on 4 vCPUs (AMD EPYC).", "Our DFT code, r²SCAN single point with band energies, 2 runs (4 atoms, 96 k-points): 6 s (bands at 3 k-points) and 7 s (bands at 78 k-points) on 4 vCPUs (AMD EPYC).", "Our DFT code, HSE06 single point with band energies (4 atoms, 245 k-points, bands at 1 k-point): 75 s on 16 vCPUs (Intel Xeon).", "Our DFT code, r²SCAN single point with band energies (4 atoms, 245 k-points, bands at 4 k-points): 10 s on 4 vCPUs (Intel Xeon).", "Our DFT code, r²SCAN DFPT Γ-point phonons, permittivity and Born charges with their ground state (4 atoms, 216 k-points, 1,000-point k-mesh for the density and further k-points of its own for the field's response): 3.3 min on 4 vCPUs (Intel Xeon).", "pydefect, finite-size charge corrections, 11 runs: 2 to 3 s each on 4 vCPUs, summing to 24 s.", "Its runs, timed or not, include those on the perfect crystal, and the semilocal search for the defect's structures."]}}